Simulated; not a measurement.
{"formula": "Cs2Te2", "space_group": "Pbam", "property": "point defect", "of": {"defect": "Te vacancy"}, "method": {"name": "HSE06 supercell at one k-point, with the atoms held where r²SCAN+rVV10 left them after a search in PBEsol, and corrected for its size", "program": "VASP 6.6.1, with our DFT code for the band gap and the permittivities, and pydefect 0.10.1 for the correction", "known_error": "Seven anion vacancies' levels were 0.5 eV from measured ones on average."}, "notes": ["Charges from +2 to −2 were calculated, in a supercell of 48 atoms whose images lie 12.1 Å apart. There, at one mean-value k-point, away from Γ, VASP relaxed eight defect structures with PBEsol, and then, with r²SCAN+rVV10, the best at each charge that the defect held. A relaxation stops, often at its first step in the second functional, once it is predicted to gain under 4 meV more in the first or 8 meV in the second, and that gain is counted. One that runs out of steps may have up to 50 meV left. The size correction (after Kumagai and Oba) uses a static permittivity of 6.8 to 9.4 by axis.", "The remaining notes are on the crystal's structure and ground state.", "The gap in r²SCAN+rVV10 is typically 20 to 30% too narrow, by our tests."], "caution": "Some of these results are doubtful; see the notes after them.", "structure": {"cell": {"a": 6.075, "b": 11.538, "c": 4.993}, "sites": [["Cs", "4g", 0.1645, 0.1379, 0], ["Te", "4h", 0.1374, 0.4024, 0.5]], "relaxed_in": "r²SCAN+rVV10", "starting_structure": "a calculated one from the Materials Project"}, "values": {"host_band_gap_eV": 1.83, "stable_charges": [0, -1, -2], "transition_levels": [{"charges": "0/-1", "above_valence_band_eV": 1.53, "below_conduction_band_eV": 0.3}, {"charges": "-1/-2", "above_valence_band_eV": 1.68, "below_conduction_band_eV": 0.15}]}, "ground_state": {"method": "r²SCAN+rVV10", "program": "our DFT code", "energy_above_hull_meV_per_atom": 0, "magnetic_order": "none"}, "notes_on_the_results": {"notes": ["VASP then ran HSE06 on three of the defect's structures and on the perfect cell, with the atoms held. Those are the states that were stable in r²SCAN or might become so, and the hybrid hasn't tested any other charge. The valence-band top is the perfect cell's highest level, moved by r²SCAN's step from its k-point to the true top, and the gap of 1.8 eV is HSE06's by our DFT code. These values leave out spin–orbit coupling, which narrows the ground state's gap by 0.06 eV.", "As the Fermi level rises through the gap, the defect's charge goes from 0 to −1, then −2. (0/−1) lies 1.53 eV above the valence-band top and 0.30 eV below the conduction-band bottom. (−1/−2) lies 1.68 eV above the valence-band top and 0.15 eV below the conduction-band bottom. No positive state was found to be stable in the gap.", "Counting from the valence-band top, the study from r²SCAN+rVV10's energies, in the same gap, has (0/−1) at 1.41 eV; (−1/−2) at 1.75 eV.", "At a charge of 0, its nearest Te (at first 2.80 Å away) moves about 0.05 Å inwards. At a charge of −1, with one unpaired electron and 91% of the atoms' spin on two Te, its nearest Te (at first 2.80 Å away) moves by under 0.05 Å on average. At a charge of −2, its nearest Te (at first 2.80 Å away) moves about 0.2 Å outwards.", "That near the conduction-band bottom, and at so high a charge, (−1/−2) may not lie in the gap at all, given the error of the correction for the cell's size.", "The charge −1 is stable by only 0.07 eV, which is within this method's error, so it may not be stable at all. In the study in r²SCAN, the last electron at a charge of −1 and −2 is bound hardly more deeply, if at all, than one that traps itself in the perfect crystal, which gains 0.54 eV with its self-interaction avoided. So it may belong or pass to the host, and those charges may not be stable.", "The remaining notes are on the crystal's structure and ground state.", "Only estimates put some other structures of this formula higher, so one may still be lower. They rest on stored DFT results in our DFT code's r²SCAN and VASP's r²SCAN, shifted by a fit to the scale of our DFT code's r²SCAN+rVV10. Only the shift depends on structures that a learned potential relaxed."]}, "run_times": {"this_property": ["Our DFT code, r²SCAN single point, 2 runs (8 atoms): 5 s (24 k-points) and 7 s (120 k-points) on 4 vCPUs (AMD EPYC 9R45).", "Our DFT code, r²SCAN single point with band energies, 4 runs (8 atoms): from 5 s (24 k-points, bands at 17 k-points) to 22 s (24 k-points, bands at 71 k-points) on 4 vCPUs, summing to 65 s.", "Our DFT code, HSE06 single point with band energies (8 atoms, 64 k-points, bands at 3 k-points): 1.8 min on 32 vCPUs (AMD EPYC).", "Our DFT code, r²SCAN DFPT Γ-point phonons, permittivity and Born charges with their ground state (8 atoms, 64 k-points, further k-points of its own for the field's response): 3.8 min on 4 vCPUs (Intel Xeon 6975P-C).", "pydefect, finite-size charge corrections, 11 runs: 1 to 3 s each on 4 vCPUs (AMD EPYC), summing to 26 s.", "Its runs, timed or not, include those on the perfect crystal, and the semilocal search for the defect's structures."]}}